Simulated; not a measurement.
{"formula": "Ni4B3", "space_group": "Pnma", "property": "a structure, formation energy and energy above competing phases from up to four learned potentials", "method": {"name": "a look by learned potentials, starting from the crystal as relaxed in r²SCAN", "program": "UPET 0.3.1; MACE 0.3.16; ASE 3.30", "run_in": "the learned potential PET-OMATPES", "as_run": ["Learned potentials relaxed the crystal again, with its symmetry kept, so the structure and all values here come from their relaxations and not from DFT's. They give no moments and no gap. This is PET-OMATPES's structure."], "in_general": "Up to four learned potentials, and not DFT, relax the crystal, its elements and its likeliest competing phases: PET-MAD 1.6 and PET-OMATPES, which learned r²SCAN, and PET-OMat and MACE-MPA-0, which learned PBE. The first that suits it gives the values. None has dispersion or tells magnetic orders apart. For nine in ten dense, nonmagnetic crystals, volume was within 1% of r²SCAN's, and energy above competing phases within 25 meV per atom. ASE relaxes each structure, and our own scripts compare their energies. A gas is taken as a solid, with a fixed correction to r²SCAN's gas in the potentials that learned that functional."}, "notes": ["potential | learned from | space group | volume (Å³ per atom) | formation energy (eV per atom) | height above the lowest mixture (meV per atom) | height above the formula's lowest other listed structure (meV per atom)", "Fixed settings of the potentials' relaxations of a crystal and its competing phases, unless a run says otherwise: BFGS moves the atoms and the cell together, in steps of up to 0.15 Å, until the forces are under 0.003 eV/Å or ten energies in a row lie within 0.04 meV per atom. It stops after 300 steps, or fewer in a cell of over 20 atoms, and has then settled only if its energy moved by under 2 meV per atom in the last fifth of those steps."], "structure": {"cell": {"a": 11.835, "b": 2.981, "c": 6.512}, "sites": [["Ni", "4c", 0.0503, 0.25, 0.251], ["Ni", "4c", 0.1231, 0.25, 0.6694], ["Ni", "4c", 0.2995, 0.25, 0.8817], ["Ni", "4c", 0.3515, 0.25, 0.4927], ["B", "4c", 0.0253, 0.25, 0.9371], ["B", "4c", 0.2426, 0.25, 0.185], ["B", "4c", 0.4604, 0.25, 0.9782]], "relaxed_in": "r²SCAN", "starting_structure": "a measured one from the Crystallography Open Database"}, "values": {"volume_in_a_learned_potential_at_its_own_relaxed_structure_in_Å³_per_atom": 8.19, "formation_energy_in_a_learned_potential_at_its_own_relaxed_structures_in_eV_per_atom": -0.28, "energy_above_competing_phases_in_a_learned_potential_at_its_own_relaxed_structures_in_meV_per_atom": -15}, "notes_on_the_results": {"notes": ["Learned potentials relaxed the crystal again, with its symmetry kept, so the structure and all values here come from their relaxations and not from DFT's. They give no moments and no gap. This is PET-OMATPES's structure.", "Relaxed Ni₄B₃: space group Pnma, 28 atoms in the primitive cell, 8.19 Å³ per atom, 7.74 g/cm³", "{\"group\": \"Pnma\", \"cell\": {\"a\": 11.842, \"b\": 2.991, \"c\": 6.477}, \"sites\": [[\"Ni\", \"4c\", 0.0514, 0.25, 0.2515], [\"Ni\", \"4c\", 0.1237, 0.25, 0.6648], [\"Ni\", \"4c\", 0.2985, 0.25, 0.8785], [\"Ni\", \"4c\", 0.3519, 0.25, 0.4893], [\"B\", \"4c\", 0.0249, 0.25, 0.9352], [\"B\", \"4c\", 0.2425, 0.25, 0.1819], [\"B\", \"4c\", 0.4601, 0.25, 0.9779]]}", "Neighbours: Ni1 has 7 B at 2.06 to 2.31 Å and 6 Ni (2 at 2.46, 2 at 2.54 and 2 at 2.61 Å). Ni2 has 6 B at 2.11 to 2.18 Å and 7 Ni at 2.49 to 2.61 Å. Ni3 has 4 B (3 at 2.02 and 1 at 2.07 Å) and 8 Ni at 2.43 to 2.60 Å. Ni4 has 6 B at 2.11 to 2.38 Å and 7 Ni (2 at 2.43, 2 at 2.54 and 3 at 2.60 Å). B1 and B3 have 2 B at 1.79 to 1.81 Å (111 to 113° apart) and 7 Ni at 2.02 to 2.16 Å. B2 has 9 Ni at 2.02 to 2.38 Å.", "PET-OMATPES | r²SCAN | Pnma | 8.19 | −0.280 | −15 | −1", "PET-OMat | PBE | Pnma | 8.36 | −0.271 | −21 | −4", "MACE-MPA-0 | PBE | Pnma | 8.33 | −0.276 | −6 | 9", "Each potential's energies are on its own scale. It relaxed the elements too, and the listed phases that were likeliest to compete: 6 compounds of other formulas and one other structure of this formula. In PET-OMATPES the energy above these competing phases is −15 meV per atom, which is the height above the mixture. The crystal lies within 5 meV per atom of the lowest other listed structure in that potential, which counts as a tie.", "PET-MAD is left out, since it learned from calculations without spin. Given the above, the following numbers count as no result, and can be far off. PET-MAD gave a volume of 8.19 Å³ per atom, a formation energy of −0.365 eV per atom, a height of −20 meV per atom above the lowest mixture and a height of 2 meV per atom above the formula's lowest other listed structure.", "In PET-OMATPES, the lowest mixture is 57% NiB (from the Materials Project, space group Cmcm) and 43% Ni₂B (from the Materials Project, space group I4/mcm), by atoms. In PET-OMat and MACE-MPA-0, it is 57% NiB (structure by analogy, space group Pnma) and 43% Ni₂B (from the Materials Project, space group I4/mcm), by atoms. In PET-MAD, it is 57% NiB (structure by analogy, space group Pnma) and 43% Ni₂B (structure by analogy, space group Fm-3m, relaxed from Immm), by atoms. In each potential, the formula's lowest other listed structure is Ni₄B₃ (from the Materials Project, space group C2/c).", "Relaxing the crystal took 11 steps in PET-OMATPES (from PET-OMat's result), 16 steps in PET-OMat and 21 steps in MACE-MPA-0."]}, "run_times": {"this_calculation": ["The learned potentials MACE-MPA-0, PET-MAD, PET-OMat and PET-OMATPES, relaxation in each, 12 runs: from 16 s (6 atoms) to 44 s (14 atoms) on 4 vCPUs, summing to 5.6 min."]}}